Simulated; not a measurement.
{"formula": "TmCuAl", "space_group": "P-62m", "property": "electron–phonon coupling and superconductivity", "method": {"name": "Harmonic phonons and their coupling to the electrons by linear response in r²SCAN, without spin–orbit coupling, and then the isotropic Eliashberg equations, with an assumed μ* of 0.13, the conventional value (arXiv:cond-mat/9604124), which we take at the phonons' root mean square energy", "program": "our DFT code", "known_error": "In our tests on 39 superconductors it gave 0.3 to 5.5 times the measured transition temperature, and typically 1.3 times, on 20 its λ was typically 1.5 times the value inferred from experiment, and a few metals that hardly superconduct, or don't, got transitions of up to 12 K, but no crystal in those tests has 4f moments."}, "notes": ["The mesh of phonons stands for a supercell 12 Å wide. The electrons' smearing of 0.4 eV, with which the phonons were calculated, can hide a weak charge-density wave. For the sums over the Fermi surface, the phonons and their coupling were interpolated onto a much denser mesh.", "The 4f moments of Tm, which would break the pairs and could remove any transition, are left out.", "A transition temperature of zero means that none was found down to 0.1 K.", "Our own script gets the gap at 0 K, which is Δ and not 2Δ, from the isotropic transition by Mitrović's fit, the coherence length from that gap, and the penetration depth from λ and the plasma energy, as means over directions for a crystal without defects.", "The remaining notes are on the crystal's structure and ground state.", "Tm is calculated as trivalent, with its 4f electrons held in the core, so their moment and levels are left out. Its PAW file is pslibrary's, regenerated with an added f projector that was set by agreement with VASP."], "caution": "Some of these results are doubtful; see the notes after them.", "values": {"electron_phonon_coupling_lambda": 0.39, "lambda_by_the_element_that_moves": {"Tm": 0.2, "Cu": 0.1, "Al": 0.09}, "three_lowest_branches_share_of_lambda_percent": 24, "most_strongly_coupled_share_of_the_zone_that_gives_half_of_lambda_percent": 45, "superconducting_temperature_without_4f_moments_K": 0.23, "superconducting_temperature_at_other_mu_star_without_4f_moments_K": {"0.10": 0.55, "0.16": 0}, "superconducting_temperature_anisotropic_without_4f_moments_K": 0.28, "superconducting_temperature_by_mcmillans_formula_without_4f_moments_K": 0.27, "superconducting_temperature_by_allen_and_dynes_formula_without_4f_moments_K": 0.27, "superconducting_gap_without_4f_moments_meV": 0.034, "london_penetration_depth_without_4f_moments_nm": 55, "coherence_length_without_4f_moments_nm": 2100, "sommerfeld_coefficient_with_phonon_enhancement_mJ_per_K2_per_mol_of_formula_units": 5.6, "states_of_both_spins_at_fermi_level_per_eV_per_atom": 0.57, "plasma_energy_eV": 4.3, "root_mean_square_fermi_speed_1e6_m_per_s": 0.47, "coupling_weighted_logarithmic_mean_phonon_energy_meV": 14, "coupling_weighted_root_mean_square_phonon_energy_meV": 19, "lambda_times_mean_square_phonon_energy_meV2": 140, "phonon_energy_below_which_half_of_lambda_lies_meV": 12, "highest_phonon_energy_meV": 40}, "structure": {"cell": {"a": 6.922, "c": 3.945}, "sites": [["Tm", "3f", 0.4148, 0, 0], ["Cu", "1a", 0, 0, 0], ["Cu", "2d", "1/3", "2/3", 0.5], ["Al", "3g", 0.7639, 0, 0.5]], "relaxed_in": "r²SCAN", "starting_structure": "a calculated one from the Materials Project"}, "ground_state": {"method": "r²SCAN", "program": "our DFT code", "energy_above_hull_meV_per_atom": 0, "magnetic_order_without_4f_moments": "none"}, "notes_on_the_results": {"notes": ["The anisotropic transition temperature is from equations that let the gap vary over the Fermi surface, and follow the density of states away from the Fermi level. At a quarter of that temperature, the middle 90% of the states at the Fermi level have gaps of 0.030 to 0.051 meV, a spread of 53% of their mean. With a transition under 1 K, that spread is unsure, and isn't among the values.", "With an eighth of the points on the mesh for the Fermi surface, λ comes out within 1%, and the transition within 0.1 K. The full mesh's density of states is within 3% of the converged one. The phonons' own mesh wasn't refined. At q = (0, 0, 0.5) and q = (0.5, 0, 0.5) in the reciprocal axes of the cell that is given, where a distortion would double the primitive cell, the phonons are merely interpolated, so an instability there could be missed.", "The remaining notes are on the crystal's structure and ground state.", "Learned potentials relaxed some other structures of this formula and put them higher, and DFT didn't calculate them, so one may still be lower."]}, "run_times": {"this_property": ["Our DFT code, r²SCAN single point, 2 runs (9 atoms): 8 s (96 k-points) and 16 s (637 k-points) on 4 vCPUs (AMD EPYC).", "Our DFT code, r²SCAN relaxation (9 atoms, 360 k-points, 4 steps): 13 s on 16 vCPUs (AMD EPYC).", "Our DFT code, r²SCAN DFPT electron–phonon coupling with its ground state, Boltzmann resistivity and Eliashberg equations (9 atoms, 324 k-points, 12-point q-mesh, 6,144-point fine k- and q-mesh): 10 min on 60 vCPUs (Intel Xeon).", "Together these used 10 vCPU-hours."]}}